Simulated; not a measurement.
{"formula": "Ag3AsSe3", "space_group": "R3c", "property": "second-order optical susceptibility", "method": {"name": "r²SCAN perturbation theory to third order, for the electrons at low frequency with the ions held", "program": "The DFT code, with our own scripts for the figures over directions", "known_error": "In our tests on CdTe, ZnGeP₂, GaAs and ZnO, whose gaps in r²SCAN are under 1.5 eV, the largest entries were 1.2, 1.2, 1.35 and 3.2 times those measured with infrared light (ZnO's by Zu et al., arXiv:2304.14532), and a smaller entry was far rougher."}, "notes": ["The response has local fields but no excitons, and keeps r²SCAN's own gap, which is about 1.1 eV on its k-mesh, though a mesh can miss the band edges.", "d is half of χ⁽²⁾, in Voigt's notation with x along a and z along c. Symmetry, and Kleinman's at low frequency, gives the entries that aren't listed, and all change sign in the inverted crystal.", "A powder's d is Kurtz and Perry's root mean square over orientations, which ignores phase matching. The largest d is a size, without its sign.", "The remaining notes are on the crystal's structure and ground state.", "A real form can lie above another if it is made at high pressure or temperature. DFT can also misrank two forms, as r²SCAN puts rutile above anatase, and hcp Co above bcc.", "r²SCAN puts Cu's and Ag's filled d levels too high, so such a compound's gap is typically 0.6 to 1.1 eV too narrow, and can close."], "caution": "Some of these results are doubtful; see the notes after them.", "values": {"powder_d_pm_per_V": 30.2, "largest_d_with_pump_and_harmonic_polarised_alike_pm_per_V": 45.8, "light_polarised_for_that_d": "at θ = 69° from z and φ = −30° from x", "d_pm_per_V": {"d22": -32.6, "d31": -21.5, "d33": 18.9}, "refractive_indices_for_light_polarised": {"across c": 3.108, "along c": 2.732}, "miller_ratio_pm_per_V": 0.061}, "structure": {"cell": {"a": 11.389, "c": 8.957}, "sites": [["Ag", "18b", 0.0306, 0.4071, 0], ["As", "6a", 0, 0, 0.1219], ["Se", "18b", 0.2132, 0.4517, 0.6569]], "relaxed_in": "r²SCAN", "starting_structure": "a measured one from the Crystallography Open Database"}, "ground_state": {"method": "r²SCAN", "program": "dft", "energy_above_hull_meV_per_atom": 18, "magnetic_order": "none"}, "notes_on_the_results": {"notes": ["Miller's ratio is the powder's d over the cube of the mean linear susceptibility. The run bounds its own numerical error at 0.70 pm/V in an entry of d.", "A polar vibration, at 6i cm⁻¹, is too near zero to tell whether the crystal would distort.", "The remaining notes are on the crystal's structure and ground state.", "The crystal lies 18 meV per atom above another structure of this formula, in space group Pnma."]}, "run_times": {"this_property": ["r²SCAN DFPT Raman tensors and χ⁽²⁾ with their ground state (14 atoms, 4×4×4 k-mesh, 5×5×5 k-mesh for the density and further k-points of its own for the field's response): 2.4 min on 16 vCPUs (AMD EPYC)."]}}